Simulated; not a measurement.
{"formula": "K2Pb2SeS2", "space_group": "C2/m", "property": "electric field gradients and quadrupole couplings", "method": {"name": "r²SCAN+rVV10", "program": "dft", "known_error": "In our tests on 74 crystals, 83 quadrupole couplings of various elements lay typically 10% from the measured ones, and within 25% four times in five, though small ones can be far off."}, "notes": ["The gradients are for atoms at rest. Vzz is the tensor's principal value of largest size. A coupling is the size of eQVzz/h, for the isotope's tabulated quadrupole moment Q (Stone, IAEA, INDC(NDS)-0833, 2021).", "Spin–orbit coupling is left out, which can move the gradients at and beside Pb. In our tests it moved some heavy elements' by next to nothing, and Bi's in Bi₂Se₃ by over half.", "We haven't compared a gradient at Pb with measurement, so the known error doesn't cover it.", "The remaining notes are on the crystal's structure and ground state.", "Without spin–orbit coupling, the gap in r²SCAN+rVV10 of a compound of Pb, Bi or Po can be far wider than the real one, as it is in PbTe and Bi₂Te₃.", "With spin–orbit coupling a gap in r²SCAN+rVV10 is usually too narrow, so it needn't be nearer the real one than the gap without."], "values": {"sites": {"K": {"Vzz_1e21_V_per_m2": 2.35, "asymmetry": 0.65, "Vzz_axis": "at 86° to its shortest bond (to Se)", "isotope": "39K", "quadrupole_coupling_size_MHz": 3.43, "highest_NQR_line_MHz": 1.83}, "Pb": {"Vzz_1e21_V_per_m2": 28.5, "asymmetry": 0.76}, "Se": {"Vzz_1e21_V_per_m2": 20.0, "asymmetry": 0.33}, "S": {"Vzz_1e21_V_per_m2": 3.64, "asymmetry": 0.02, "isotope": "33S", "quadrupole_coupling_size_MHz": 6.11, "highest_NQR_line_MHz": 3.05}}}, "structure": {"cell": {"a": 14.302, "b": 4.339, "c": 7.861, "beta": 112.76}, "sites": [["K", "4i", 0.4708, 0, 0.2728], ["Pb", "4i", 0.2112, 0, 0.2684], ["Se", "2a", 0, 0, 0], ["S", "4i", 0.1488, 0, 0.5441]], "relaxed_in": "r²SCAN+rVV10", "starting_structure": "a calculated one from the Alexandria database"}, "ground_state": {"method": "r²SCAN+rVV10", "program": "dft", "energy_above_hull_meV_per_atom": 120, "magnetic_order": "none"}, "run_times": {"this_property": ["r²SCAN+rVV10 single point with electric field gradients (7 atoms, 200 k-points): 11 s on 4 vCPUs (AMD EPYC)."]}}